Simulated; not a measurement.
{"formula": "Ta2FePtSn2", "space_group": "I-42d", "property": "electric field gradients and quadrupole couplings", "method": {"name": "r²SCAN", "program": "dft", "known_error": "In our tests on 74 crystals, 83 quadrupole couplings of various elements lay typically 10% from the measured ones, and within 25% four times in five, though small ones can be far off."}, "notes": ["The gradients are for atoms at rest. Vzz is the tensor's principal value of largest size. A coupling is the size of eQVzz/h, for the isotope's tabulated quadrupole moment Q (Stone, IAEA, INDC(NDS)-0833, 2021).", "Spin–orbit coupling is left out, which can move the gradients at and beside Ta, Pt and Sn. In our tests it moved some heavy elements' by next to nothing, and Bi's in Bi₂Se₃ by over half.", "The remaining notes are on the crystal's structure and ground state.", "r²SCAN puts the magnetic metals Cr, Fe and Co too low in energy beside many of their compounds, so one that has been made can seem unstable, most of all where that element is among its competing phases.", "In an intermetallic compound, boride, carbide or silicide of a transition metal, the gap in r²SCAN can be too wide as well as too narrow."], "caution": "Some of these results are doubtful; see the notes after them.", "values": {"sites": {"Ta": {"Vzz_1e21_V_per_m2": 3.02, "asymmetry": 0.91, "Vzz_axis": "at 85° to its shortest bond (to Fe)", "isotope": "181Ta", "quadrupole_coupling_size_MHz": 232, "highest_NQR_line_MHz": 45.2}, "Fe": {"Vzz_1e21_V_per_m2": 0.79, "asymmetry": 0.0}, "Pt": {"Vzz_1e21_V_per_m2": null}, "Sn": {"Vzz_1e21_V_per_m2": -4.86, "asymmetry": 0.93}}}, "structure": {"cell": {"a": 6.107, "c": 12.094}, "sites": [["Ta", "8d", 0.2348, 0.25, 0.125], ["Fe", "4a", 0, 0, 0], ["Pt", "4b", 0, 0, 0.5], ["Sn", "8d", 0.7638, 0.25, 0.125]], "relaxed_in": "r²SCAN", "starting_structure": "a calculated one from the Open Quantum Materials Database"}, "ground_state": {"method": "r²SCAN", "program": "dft", "energy_above_hull_meV_per_atom": 9, "magnetic_order": "none"}, "notes_on_the_results": {"notes": ["In 10²¹ V/m², Vzz comes out as −2.05 (asymmetry 0.00) at Pt. That isn't given as a value, since it's what is left of large parts that cancel, on which our codes have disagreed.", "By Löwdin's projections, Ta's d orbitals hold 3.96 electrons, and dxy + dx²−y² − (dxz + dyz)/2 − dz² is +0.12, with z along the axis of Vzz. These counts move charge from anions to cations, so they compare only between sites with like neighbours, and to about 0.03 electron. A positive imbalance makes Vzz more positive, but uneven p orbitals, which aren't counted, often outweigh it.", "Where the asymmetry is near 1, Vzz's sign and axis say little.", "The remaining notes are on the crystal's structure and ground state.", "The crystal lies 9 meV per atom above another structure of this formula, one from our own calculations in space group R3m."]}, "run_times": {"this_property": ["r²SCAN single point with electric field gradients (12 atoms, 200 k-points): 24 s on 4 vCPUs (AMD EPYC).", "r²SCAN single point (12 atoms, 200 k-points): 29 s on 4 vCPUs (AMD EPYC).", "Together these used 3.5 vCPU-minutes."]}}